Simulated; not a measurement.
{"formula": "BiOCl", "space_group": "P4/nmm", "property": "point defect", "of": {"defect": "interstitial H"}, "method": {"name": "HSE06 supercell at one k-point, with the atoms held where r²SCAN+rVV10 left them after a search in PBEsol, and corrected for its size", "program": "VASP 6.6.1, with our DFT code for the band gap and the permittivities, and pydefect 0.10.1 for the correction", "known_error": "Hydrogen's levels were 0.09 eV from measured ones on average in eight semiconductors, though in wide gaps it came out deep where a shallow state is also seen."}, "notes": ["Charges from +1 to −1 were calculated, in a supercell of 48 atoms whose images lie 10.7 Å apart. There, at one mean-value k-point, away from Γ, VASP relaxed eleven defect structures with PBEsol, and then, with r²SCAN+rVV10, the best at each charge that the defect held. A relaxation stops, often at its first step in the second functional, once it is predicted to gain under 4 meV more in the first or 8 meV in the second, and that gain is counted. One that runs out of steps may have up to 50 meV left. The size correction (after Kumagai and Oba) uses a static permittivity of 12 to 59 by axis.", "Only its likeliest places were calculated, so a lower one may have been missed. Only the nearest neighbours are listed, so longer bonds may be left out.", "In such a compound of Bi, HSE06's gap may be too wide as well as too narrow, and the levels' depths err with it.", "The remaining notes are on the crystal's structure and ground state.", "Without spin–orbit coupling, a wide gap in r²SCAN+rVV10 of an oxide of Bi is typically within about 10% of the measured edge of absorption.", "With spin–orbit coupling a gap in r²SCAN+rVV10 is usually too narrow, so it needn't be nearer the real one than the gap without."], "values": {"host_band_gap_eV": 3.58, "stable_charges": [1, -1], "transition_levels": [{"charges": "+1/-1", "above_valence_band_eV": 3.39, "below_conduction_band_eV": 0.19}]}, "structure": {"origin_choice": 2, "cell": {"a": 3.887, "c": 7.377}, "sites": [["Bi", "2c", 0.25, 0.25, 0.17], ["O", "2a", 0.75, 0.25, 0], ["Cl", "2c", 0.25, 0.25, 0.6492]], "relaxed_in": "r²SCAN+rVV10", "starting_structure": "a measured one from the Crystallography Open Database"}, "ground_state": {"method": "r²SCAN+rVV10", "program": "our DFT code", "energy_above_hull_meV_per_atom": 0, "magnetic_order": "none"}, "notes_on_the_results": {"notes": ["VASP then ran HSE06 on three of the defect's structures and on the perfect cell, with the atoms held. Those are the states that were stable in r²SCAN or might become so, and the hybrid hasn't tested any other charge. The valence-band top is the perfect cell's highest level, moved by r²SCAN's step from its k-point to the true top, and the gap of 3.6 eV is HSE06's by our DFT code. These values leave out spin–orbit coupling, which narrows the ground state's gap by 0.33 eV.", "As the Fermi level rises through the gap, the defect's charge goes from +1 to −1. (+1/−1) lies 3.39 eV above the valence-band top and 0.19 eV below the conduction-band bottom. It takes more than one electron at once (negative U), and there the charge 0 lies 0.19 eV higher by a hydrogen-like estimate.", "Counting from the valence-band top, the study from r²SCAN+rVV10's energies, in the same gap, has (+1/−1) at 3.29 eV.", "At a charge of +1, it has 1 O at 1.00 Å. At a charge of −1, it has 2 Bi at 2.02 Å, 1 O at 2.41 Å and 2 Cl at 2.42 Å."]}, "run_times": {"this_property": ["Our DFT code, r²SCAN single point, 2 runs (6 atoms): 3 s (72 k-points) and 6 s (384 k-points) on 4 vCPUs (AMD EPYC).", "Our DFT code, r²SCAN single point with band energies, 4 runs (6 atoms, 72 k-points): from 4 s (bands at 10 k-points) to 7 s (bands at 51 k-points) on 4 vCPUs (AMD EPYC), summing to 22 s.", "Our DFT code, HSE06 single point with band energies (6 atoms, 75 k-points, bands at 4 k-points): 16 s on 16 vCPUs (AMD EPYC).", "Our DFT code, r²SCAN single point with band energies (6 atoms, 216 k-points, bands at 4 k-points): 6 s on 4 vCPUs (AMD EPYC).", "Our DFT code, r²SCAN DFPT Γ-point phonons, permittivity and Born charges with their ground state (6 atoms, 72 k-points, further k-points of its own for the field's response): 26 s on 4 vCPUs (AMD EPYC).", "Our DFT code, r²SCAN DFPT Γ-point phonons with their ground state (6 atoms, 300 k-points): 18 s on 16 vCPUs (AMD EPYC).", "pydefect, finite-size charge corrections, 18 runs: 2 to 3 s each on 4 vCPUs, summing to 37 s.", "Its runs, timed or not, include those on the perfect crystal, and the semilocal search for the defect's structures."]}}